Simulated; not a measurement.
{"formula": "MgHgSe2", "space_group": "Pmn2_1", "property": "phonon spectrum", "method": {"name": "harmonic phonons by finite displacements in r²SCAN+rVV10", "program": "The DFT code for the forces and phonopy 4.13 for the interpolation, with our own scripts for the force constants and sums", "known_error": "In our tests of r²SCAN on insulators without moments, the highest optical frequency at Γ, without any longitudinal shift, was typically 1.3% from the measured one (91 crystals) and the entropy at 298 K 1.2% (62), with nine in ten within about 6 and 4%, but one soft polar mode was 30% too low."}, "notes": ["The force constants are from frozen waves at 8 distinct wavevectors, on a superlattice that is at least 8 Å across. One further wave was calculated apart, and the interpolation doesn't use it.", "The LO–TO splitting is from Born charges and ε∞ found by perturbation theory with r²SCAN.", "The optical frequencies at Γ are without the shift of the longitudinal modes.", "The sums over the modes are given whether or not the crystal survives to each temperature, and leave out anharmonicity and thermal expansion.", "An instability between the calculated wavevectors could be missed, as could a weak one to a uniform strain.", "The Debye temperature is that of a Debye spectrum with the same mean frequency, and can lie far from the usual one, which rests on the sound waves.", "The dispersion's lines are in the reciprocal axes of the conventional cell, and run from Γ up to the wave that doubles the primitive cell. A point with * is interpolated, which is least sure for the lowest branches, and can make a real mode imaginary. At ζ = 0 the longitudinal modes have their shift for that direction. On a superlattice under 10 Å across, a low mode with * can be off by half or more, as one was in our test of HfVGe. Here the interpolation may well make the lowest modes too soft.", "Wavevectors q are in the reciprocal axes of the conventional cell.", "The values leave out spin–orbit coupling.", "The remaining notes are on the crystal's structure and ground state.", "Without spin–orbit coupling, a narrow gap in r²SCAN+rVV10 of a compound of Sb, Te, Hg or Tl can be too wide as well as too narrow."], "caution": "Some of these results are doubtful; see the notes after them.", "structure": {"cell": {"a": 4.292, "b": 7.333, "c": 6.979}, "sites": [["Mg", "2a", 0, 0.0803, 0], ["Hg", "2a", 0, 0.4085, 0.4966], ["Se", "2a", 0, 0.0663, 0.3677], ["Se", "2a", 0, 0.4105, 0.8789]], "relaxed_in": "r²SCAN+rVV10", "starting_structure": "a calculated one from the Alexandria database"}, "values": {"has_imaginary_modes": false, "highest_frequency_cm-1": 309, "optical_frequencies_at_gamma_cm-1": [17, 28, 31, 47, 50, 62, 110, 121, 142, 143, 154, 158, 159, 168, 180, 273, 274, 274, 280, 285, 290], "highest_longitudinal_frequency_at_gamma_cm-1": 309, "frequencies_at_zone_boundary_cm-1": {"q = (1/2, 1/2, 1/2)": [17, 17, 24, 24, 49, 49, 68, 68, 121, 121, 147, 147, 158, 158, 174, 174, 177, 177, 263, 263, 282, 282, 301, 301], "q = (1/2, 0, 1/2)": [17, 17, 32, 32, 61, 61, 70, 70, 121, 121, 147, 147, 159, 159, 170, 170, 178, 178, 265, 265, 279, 279, 295, 295], "q = (0, 1/2, 0)": [19, 19, 22, 34, 39, 50, 54, 66, 68, 99, 130, 137, 142, 158, 161, 164, 168, 177, 273, 275, 278, 279, 294, 303], "q = (1/2, 1/2, 0)": [19, 19, 28, 28, 45, 45, 91, 91, 112, 112, 149, 149, 162, 162, 164, 164, 177, 177, 265, 265, 283, 283, 290, 290], "q = (0, 0, 1/2)": [20, 20, 22, 22, 38, 38, 51, 51, 96, 96, 130, 130, 151, 151, 164, 164, 170, 170, 276, 276, 277, 277, 304, 304], "q = (0, 1/2, 1/2)": [23, 23, 30, 30, 53, 53, 59, 59, 101, 101, 130, 130, 151, 151, 159, 159, 170, 170, 276, 276, 279, 279, 300, 300], "q = (1/2, 0, 0)": [25, 25, 35, 35, 58, 58, 93, 93, 113, 113, 148, 148, 159, 159, 164, 164, 179, 179, 267, 267, 280, 280, 285, 285]}, "dispersion_cm-1": {"(ζ, 0, 0)": {"ζ = 0": [0, 0, 0, 17, 27, 34, 47, 50, 62, 110, 121, 143, 154, 158, 159, 163, 168, 180, 273, 274, 274, 285, 290, 302], "ζ = 1/8*": [9, 13, 27, 27, 30, 47, 47, 59, 77, 110, 122, 145, 152, 158, 161, 165, 168, 178, 271, 272, 276, 284, 288, 302], "ζ = 1/4*": [19, 20, 33, 35, 46, 49, 60, 89, 100, 111, 127, 150, 152, 158, 161, 171, 171, 176, 268, 268, 277, 282, 285, 300], "ζ = 3/8*": [21, 28, 33, 36, 54, 56, 76, 105, 107, 113, 138, 150, 157, 160, 160, 168, 176, 179, 266, 268, 279, 281, 282, 294], "ζ = 1/2": [25, 25, 35, 35, 58, 58, 93, 93, 113, 113, 148, 148, 159, 159, 164, 164, 179, 179, 267, 267, 280, 280, 285, 285]}, "(0, ζ, 0)": {"ζ = 0": [0, 0, 0, 17, 27, 31, 48, 50, 62, 118, 121, 142, 143, 158, 159, 162, 168, 181, 274, 274, 280, 285, 290, 305], "ζ = 1/8*": [7, 8, 17, 20, 31, 32, 48, 51, 63, 114, 124, 142, 142, 158, 159, 163, 168, 180, 274, 274, 280, 284, 290, 305], "ζ = 1/4*": [14, 14, 18, 35, 35, 38, 49, 55, 65, 108, 126, 140, 142, 158, 159, 164, 168, 179, 274, 275, 280, 281, 292, 304], "ζ = 3/8*": [17, 19, 20, 35, 38, 47, 53, 61, 67, 102, 129, 138, 142, 158, 160, 165, 168, 177, 274, 275, 279, 279, 293, 304], "ζ = 1/2": [19, 19, 22, 34, 39, 50, 54, 66, 68, 99, 130, 137, 142, 158, 161, 164, 168, 177, 273, 275, 278, 279, 294, 303]}, "(0, 0, ζ)": {"ζ = 0": [0, 0, 0, 17, 28, 31, 47, 55, 62, 110, 122, 142, 152, 154, 158, 168, 168, 180, 273, 274, 277, 280, 290, 309], "ζ = 1/8*": [8, 8, 17, 21, 28, 33, 45, 56, 61, 110, 123, 143, 150, 153, 158, 168, 169, 179, 273, 274, 277, 280, 292, 309], "ζ = 1/4*": [15, 15, 19, 25, 37, 38, 41, 59, 64, 110, 126, 142, 145, 155, 156, 169, 169, 175, 274, 275, 277, 279, 295, 308], "ζ = 3/8*": [18, 20, 20, 23, 38, 39, 45, 56, 80, 107, 128, 134, 148, 154, 159, 168, 169, 172, 275, 276, 277, 278, 300, 307], "ζ = 1/2": [20, 20, 22, 22, 38, 38, 51, 51, 96, 96, 130, 130, 151, 151, 164, 164, 170, 170, 276, 276, 277, 277, 304, 304]}}, "density_of_states": {"bin_width_cm-1": 20, "percent_of_modes": [5, 12, 9, 5, 3, 6, 4, 13, 17, 0, 0, 0, 0, 12, 12, 2]}, "mean_frequency_cm-1": 146, "mean_frequency_by_element_cm-1": {"Mg": 246, "Hg": 58, "Se": 140}, "debye_temperature_of_the_mean_frequency_K": 280, "widest_gap_cm-1": 82, "branch_groups": [{"branches": 18, "range_cm-1": [0, 181], "kinetic_energy_percent": {"Se": 60, "Hg": 33}}, {"branches": 6, "range_cm-1": [263, 309], "kinetic_energy_percent": {"Mg": 81, "Se": 19}}], "zero_point_energy_meV_per_atom": 27.1, "vibrational_free_energy_meV_per_atom": {"50 K": 25, "100 K": 17, "200 K": -10, "298 K": -49, "600 K": -210, "1000 K": -484}, "vibrational_entropy_J_per_K_mol_atoms": {"50 K": 9.8, "100 K": 19.2, "200 K": 33.0, "298 K": 42.2, "600 K": 59.1, "1000 K": 71.7}, "isochoric_heat_capacity_J_per_K_mol_atoms": {"50 K": 10.3, "100 K": 17.1, "200 K": 22.2, "298 K": 23.6, "600 K": 24.6, "1000 K": 24.8}, "isochoric_specific_heat_at_298_K_J_per_g_K": 0.246, "mean_on_site_force_constant_N_per_m": {"Mg": 95, "Hg": 70, "Se": 110}, "rms_displacement_along_one_axis_at_298_K_Å": null, "rms_displacement_along_one_axis_at_0_K_Å": null, "rms_displacement_by_axis_at_298_K_Å": null}, "ground_state": {"method": "r²SCAN+rVV10", "program": "dft", "energy_above_hull_meV_per_atom": 35, "magnetic_order": "none"}, "notes_on_the_results": {"notes": ["No mode is imaginary at the wavevectors that were calculated. Between them the interpolation dips to 8i cm⁻¹ in a few modes, which is probably its own error. Calculated directly at q = (1/4, 0, 1/4), where it gave 8i, the lowest mode is 21 cm⁻¹. At its other dips, calculated directly, the lowest mode is 19 cm⁻¹ at q = (1/3, 1/2, 1/3).", "The zone's boundary is listed only where a wave doubles the cell. The softest mode there has 85% of its kinetic energy on Hg and 15% on Se. Hg moves furthest.", "The displacements are unsettled and may be far off, and the sums at 50 to 200 K are less sure than the rest, since they rest on the longest waves, which the interpolation makes too soft."]}, "run_times": {"this_property": ["r²SCAN+rVV10 single point, 3 runs (8 atoms): from 35 s (256 k-points) to 52 s (240 k-points) on 4 vCPUs (AMD EPYC), summing to 2.2 min.", "r²SCAN+rVV10 single point, 88 runs: from 13 s (8 atoms, 256 k-points) to 2.1 min (48 atoms, 40 k-points) on 16 vCPUs, summing to 65 min.", "r²SCAN DFPT permittivity and Born charges with their ground state (8 atoms, 108 k-points, 256-point k-mesh for the density and further k-points of its own for the field's response): 64 s on 16 vCPUs (AMD EPYC).", "phonopy, phonon spectrum and thermal properties from given force constants (8 atoms): 2 s on 4 vCPUs (AMD EPYC).", "phonopy, phonon density of states from given force constants (8 atoms): 2 s on 4 vCPUs (AMD EPYC).", "phonopy, phonon dispersion from given force constants (8 atoms): 2 s on 4 vCPUs (AMD EPYC).", "Together these used 18 vCPU-hours."]}}